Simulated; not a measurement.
{"formula": "BaMnSiSe4", "space_group": "P2_1/m", "property": "lattice thermal conductivity", "of": {"temperature_K": 600}, "method": {"name": "the phonons' Boltzmann equation with three-phonon, four-phonon and isotope scattering but none by spins, and wave-like tunnelling between branches, on forces from r²SCAN+rVV10", "program": "The DFT code, phono3py 4.13 and FourPhonon 1.3, with our own scripts for the force constants", "known_error": "In our tests near 300 K, some in PBEsol, crystals that were too anharmonic for this method or had imaginary modes came out at 0.3 to 4 times the measured value."}, "notes": ["The crystal is taken as perfectly ordered, and any mixing of its elements on one kind of site, as in a solid solution, would usually lower the conductivity, and greatly if their masses differ widely.", "An element's sites are numbered in the order in which the structure lists them.", "Wavevectors q are in the reciprocal axes of the conventional cell.", "The remaining notes are on the crystal's structure and ground state.", "Without a U, the gap in r²SCAN+rVV10 of a compound with moments on an open d shell can be several times too narrow.", "r²SCAN+rVV10 can choose the wrong magnetic order, or give one to a crystal that really has none."], "caution": "Some of these results are doubtful; see the notes after them.", "values": {"conductivity_W_per_m_K": null}, "structure": {"cell": {"a": 6.25, "b": 7.084, "c": 8.663, "beta": 105.61}, "sites": [["Ba", "2e", 0.2371, 0.25, 0.0638], ["Mn", "2e", 0.1671, 0.25, 0.5134], ["Si", "2e", 0.7814, 0.25, 0.6826], ["Se", "2e", 0.5327, 0.25, 0.4423], ["Se", "2e", 0.6613, 0.25, 0.9049], ["Se", "4f", 0.034, 0.0071, 0.7115]], "relaxed_in": "r²SCAN+rVV10", "starting_structure": "a calculated one from the Alexandria database"}, "ground_state": {"method": "r²SCAN+rVV10", "program": "dft", "energy_above_hull_meV_per_atom": 69, "magnetic_order": "antiferromagnetic"}, "notes_on_the_results": {"notes": ["The conductivity isn't settled, since at 600 K the calculated widths of its phonons are on average 12.7% of their frequencies, and we trust this perturbation theory only up to 8%. Without four-phonon scattering, whose calculated rates are unsure once they are so high, the mean width would be 7.7%. The fitted force constants give no imaginary phonon.", "The solution itself came to 0.50 W/(m K), as a mean over directions. That and the figures below may be far off, and count as no values. In our tests, crystals that were too anharmonic mostly came out at 0.4 to 0.9 times their measured conductivities, but CuI at 4 times. The force constants were fitted to the forces in 50 randomly displaced supercells, with Born charges found by perturbation theory with PBEsol+U, on the crystal as relaxed in that, with a U of 3.9 eV on Mn.", "By direction, the solution came to 0.44 W/(m K) along a, 0.61 along b and 0.46 along c, and its principal values are 0.42, 0.47 and 0.61. The lowest lies 25° from the normal to b and c.", "The forces are those of the antiferromagnetic state that was calculated, at 0 K. Its spins then have less symmetry than the crystal, so the fit averages the force constants over their domains, and misses the harmonic forces by 0.4%. Heat that the spins carry is left out, and so is their scattering of phonons. That scattering would lower the lattice's part, above all where the spins are disordered. In our test at 300 K, MnF₂, MnO and MnTe, and NiO and Fe₂O₃ with a U, came out at 0.7 to 1.4 times their measured conductivities, but Cr₂O₃ at 3.4 times.", "The heat capacity is 1.54 MJ/(m³ K). In displacements as large as classical thermal motion's, the cubic forces are 27% of the harmonic ones. The strongest bonds set that figure, which says little of a loosely held atom. Over all the modes, most of which carry little heat, the phonons' widths are on average 12.7% of their frequencies, and would be 7.7% without four-phonon scattering. Four-phonon collisions make 28% of the scattering of those that carry the heat.", "Half of the heat is carried by phonons below 32 cm⁻¹, and nine tenths below 95, in a spectrum that reaches 475 and whose widest gap runs from 244 to 365. Half is carried by free paths of over 4.3 nm, in modes that hold 0.98% of the heat capacity. Half is carried by phonons that are faster than 1.8 km/s, and half by those that live longer than 2.0 ps. These medians follow whichever modes still carry the heat, so more scattering can raise them.", "By frequency, in steps of 20 cm⁻¹ from zero, the shares of the heat are 24, 41, 14, 7, 4, 2 and 2%, with 5% above 140. By branch, counted from the lowest at each wavevector, the first 6 carry 24, 24, 14, 14, 1 and 1%, and the other 36 together 21%.", "These are the 8 modes with the largest shares of the heat on this mesh of 567 wavevectors, each with its number of equivalent wavevectors, its frequency, speed and lifetime, and their joint share: branch 1 at q = (0, 1/9, 0), ×2, 9 cm⁻¹, 1.6 km/s, 51 ps, 3.1%; branch 4 at q = (0, 0, 1/7), ×2, 23 cm⁻¹, 3.9 km/s, 6.7 ps, 2.4%; branch 2 at q = (0, 0, 1/7), ×2, 11 cm⁻¹, 2.4 km/s, 16 ps, 2.2%; branch 2 at q = (1/9, 1/9, 0), ×4, 17 cm⁻¹, 2.4 km/s, 8.4 ps, 2.0%; branch 2 at q = (1/9, 0, 0), ×2, 14 cm⁻¹, 2.5 km/s, 12 ps, 1.9%; branch 4 at q = (1/9, 0, 0), ×2, 20 cm⁻¹, 3.3 km/s, 6.6 ps, 1.9%; branch 4 at q = (1/9, 0, −1/7), ×2, 29 cm⁻¹, 3.8 km/s, 5.0 ps, 1.9%; branch 1 at q = (0, 1/9, 1/7), ×4, 14 cm⁻¹, 2.0 km/s, 10 ps, 1.7%. The modes nearest Γ also stand for the longer waves that the mesh misses, so their shares, and those of the lowest frequencies, depend on the mesh. The four-phonon rates are sampled at random, so the lifetime and share of a mode that is scattered mostly that way can be far off.", "It would be 33% higher without four-phonon scattering, the same with one isotope of each element, and the same by relaxation times, which treat every collision as resisting the flow. Tunnelling between modes gives 41% of it, or 0.20 W/(m K), which is left out of the shares of the heat above. Our own correction for the longest sound waves, which phono3py's mesh samples poorly, gives 8% of the conductivity. In grains of 100 nm, whose walls scatter every phonon, it is 0.47 W/(m K), or 94% as much. That includes 0.20 W/(m K) of tunnelling, which was calculated again with the walls' scattering added to the modes' widths. Of the heat in those grains, tunnelling aside, half is carried below 34 cm⁻¹ and nine tenths below 100, and the lowest three branches carry 61%. With tunnelling, the conductivity within such a grain is 0.41 W/(m K) along a, 0.57 along b and 0.43 along c. Tunnelling isn't calculated again for the mean values without four-phonon scattering and with one isotope of each element, but is held at 0.20 W/(m K).", "By the fitted force constants, the lowest optical mode at Γ is 15 cm⁻¹, moving the atoms mostly along b, with 82% of its kinetic energy on Se (75% on Se1) and 10% on Ba; and the lowest mode of the waves that double the cell, at q = (0, 0, 1/2), is 18 cm⁻¹, moving the atoms mostly along b, with 98% of its kinetic energy on Se (93% on Se1). Under 40 cm⁻¹ the fit can be off by tens of cm⁻¹, and can hide a weak instability. A mode can be low because its atoms are heavy, so these shares needn't show which atom is held most loosely.", "At 600 K its phonons are strongly damped. Heat then also shifts their frequencies, which is left out, and can change the value by a third or more.", "A separate calculation of its harmonic spectrum, by frozen waves, found no imaginary mode at its own wavevectors."]}, "run_times": {"this_property": ["Drawing of randomly displaced supercells: 2 s on 4 vCPUs (AMD EPYC).", "r²SCAN+rVV10 single point, 54 runs (spin-polarised): from 41 s (84 atoms, 4 k-points) to 3.5 min (140 atoms, 2×2×2 k-mesh) on 16 vCPUs, summing to 68 min.", "PBEsol+U single point, 2 runs (28 atoms, spin-polarised): 9 s (12 k-points) and 22 s (60 k-points) on 16 vCPUs (AMD EPYC).", "PBEsol+U relaxation (28 atoms, 12 k-points, spin-polarised, 7 steps): 23 s on 16 vCPUs (AMD EPYC).", "PBEsol+U single point with band energies, 2 runs (28 atoms, 60 k-points, spin-polarised): 35 s (bands at 15 k-points) and 84 s (bands at 76 k-points) on 16 vCPUs (AMD EPYC).", "PBEsol+U DFPT permittivity and Born charges with their ground state (28 atoms, 24 k-points, further k-points of its own for the field's response, spin-polarised): 13 min on 16 vCPUs (Intel Xeon).", "phono3py and FourPhonon, phonon Boltzmann transport with three-phonon scattering and randomly sampled four-phonon processes, after a fit of force constants to given forces (14 atoms, 567 three-phonon q-points): 4.8 min on 16 vCPUs (AMD EPYC).", "Together these used 24 vCPU-hours."]}}